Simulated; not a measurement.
{"series": "elimination from an adsorbed fragment, as the site changes (reaction: Ga(CH₃)₂* + H* → GaCH₃* + CH₄(g); crystal: Ge; face: (001)-2×1; cover of the other sites: H)", "what_changes": "the site", "about": "These values are gathered from the members' own records, and the series may have further members that aren't given here. A pair of members is compared in the methods that have both. The methods disagree on it if two put it in opposite orders, each by more than any stated margin, and it's otherwise too close to tell if one is within that margin. Signs are counted likewise. A percentage is null where the mean size is within the margin. Agreement between methods doesn't show that they're right.", "quantities": [{"quantity": "the barrier from the lowest earlier minimum on the surface to the saddle, in eV", "methods_and_checks": [{"for": ["at neighbouring atoms of two dimers in one row (Ge–Ga(CH₃)₂ and Ge–H)"], "about": "Plane-wave PAW DFT on slabs in the DFT code, with no zero-point terms. A learned potential proposed the structures, r²SCAN+rVV10 converged them, and any other method is a single point on those. This sort of step hasn't been checked against measurements. Where 17 of our saddles' energies from the gas were set against experiments, mostly for small molecules on silicon and metals, r²SCAN+rVV10 was off by 0.38 eV on average (70% of their mean size), and too low in 16. On the same structures the error was 0.30 eV (55%) in rev-vdW-DF2, 0.28 eV (51%) in RPBE. RPBE has no dispersion term, so can put a state that dispersion binds, as it does a large adsorbed molecule, far too high. The methods' agreement is therefore also counted without it."}, {"for": ["at the two atoms of one dimer (Ge–Ga(CH₃)₂ and Ge–H)"], "about": "Plane-wave PAW DFT on slabs in the DFT code, with no zero-point terms. A learned potential proposed the structures, r²SCAN+rVV10 converged them, and any other method is a single point on those. This sort of step hasn't been checked against measurements. Where 17 of our saddles' energies from the gas were set against experiments, mostly for small molecules on silicon and metals, r²SCAN+rVV10 was off by 0.38 eV on average (70% of their mean size), and too low in 16. On the same structures the error was 0.30 eV (55%) in rev-vdW-DF2, 0.28 eV (51%) in RPBE. RPBE has no dispersion term, so can put a state that dispersion binds, as it does a large adsorbed molecule, far too high. The methods' agreement is therefore also counted without it. A value “on a cluster” is a hybrid's on the slab, corrected to the named method on a cluster that is cut from it, and so isn't independent of that hybrid's."}], "members": [{"member": "at neighbouring atoms of two dimers in one row (Ge–Ga(CH₃)₂ and Ge–H)", "r²SCAN+rVV10": 1.58, "HSE06-D3(BJ)": 1.69, "rev-vdW-DF2": 1.45, "RPBE": 1.64, "ωB97M-V": 2.0}, {"member": "at the two atoms of one dimer (Ge–Ga(CH₃)₂ and Ge–H)", "r²SCAN+rVV10": 1.68, "CCSD(T) on a cluster": 1.98, "HSE06-D3(BJ)": 1.8, "rev-vdW-DF2": 1.61, "RPBE": 1.77, "ωB97M-V": 2.08}], "agreement": {"margin": 0.03, "all methods but RPBE and CCSD(T) on a cluster": {"on_each_member's_sign": {"agree": 2, "disagree": 0}, "on_each_pair's_order": {"agree": 1, "disagree": 0}}, "all methods": {"on_each_member's_sign": {"agree": 2, "disagree": 0}, "on_each_pair's_order": {"agree": 1, "disagree": 0}}, "HSE06-D3(BJ) against r²SCAN+rVV10": {"on_each_member's_sign": {"agree": 2, "disagree": 0}, "on_each_pair's_order": {"agree": 1, "disagree": 0}, "mean_difference": 0.115, "mean_absolute_difference_as_percent_of_the_mean_size": 7.1, "mean_absolute_difference_in_changes_between_members_as_percent_of_their_mean_size": 10.0}, "rev-vdW-DF2 against r²SCAN+rVV10": {"on_each_member's_sign": {"agree": 2, "disagree": 0}, "on_each_pair's_order": {"agree": 1, "disagree": 0}, "mean_difference": -0.1, "mean_absolute_difference_as_percent_of_the_mean_size": 6.1, "mean_absolute_difference_in_changes_between_members_as_percent_of_their_mean_size": 60.0}, "ωB97M-V against r²SCAN+rVV10": {"on_each_member's_sign": {"agree": 2, "disagree": 0}, "on_each_pair's_order": {"agree": 1, "disagree": 0}, "mean_difference": 0.41, "mean_absolute_difference_as_percent_of_the_mean_size": 25.2, "mean_absolute_difference_in_changes_between_members_as_percent_of_their_mean_size": 20.0}, "RPBE against r²SCAN+rVV10": {"on_each_member's_sign": {"agree": 2, "disagree": 0}, "on_each_pair's_order": {"agree": 1, "disagree": 0}, "mean_difference": 0.075, "mean_absolute_difference_as_percent_of_the_mean_size": 4.6, "mean_absolute_difference_in_changes_between_members_as_percent_of_their_mean_size": 30.0}}}, {"quantity": "the largest rise on the whole way from the reactants to the products, any desorption included, in eV", "methods_and_checks": [{"for": ["at neighbouring atoms of two dimers in one row (Ge–Ga(CH₃)₂ and Ge–H)"], "about": "Plane-wave PAW DFT on slabs in the DFT code, with no zero-point terms. A learned potential proposed the structures, r²SCAN+rVV10 converged them, and any other method is a single point on those. This sort of step hasn't been checked against measurements. Where 17 of our saddles' energies from the gas were set against experiments, mostly for small molecules on silicon and metals, r²SCAN+rVV10 was off by 0.38 eV on average (70% of their mean size), and too low in 16. On the same structures the error was 0.30 eV (55%) in rev-vdW-DF2, 0.28 eV (51%) in RPBE. RPBE has no dispersion term, so can put a state that dispersion binds, as it does a large adsorbed molecule, far too high. The methods' agreement is therefore also counted without it."}, {"for": ["at the two atoms of one dimer (Ge–Ga(CH₃)₂ and Ge–H)"], "about": "Plane-wave PAW DFT on slabs in the DFT code, with no zero-point terms. A learned potential proposed the structures, r²SCAN+rVV10 converged them, and any other method is a single point on those. This sort of step hasn't been checked against measurements. Where 17 of our saddles' energies from the gas were set against experiments, mostly for small molecules on silicon and metals, r²SCAN+rVV10 was off by 0.38 eV on average (70% of their mean size), and too low in 16. On the same structures the error was 0.30 eV (55%) in rev-vdW-DF2, 0.28 eV (51%) in RPBE. RPBE has no dispersion term, so can put a state that dispersion binds, as it does a large adsorbed molecule, far too high. The methods' agreement is therefore also counted without it. A value “on a cluster” is a hybrid's on the slab, corrected to the named method on a cluster that is cut from it, and so isn't independent of that hybrid's."}], "members": [{"member": "at neighbouring atoms of two dimers in one row (Ge–Ga(CH₃)₂ and Ge–H)", "r²SCAN+rVV10": 1.58, "HSE06-D3(BJ)": 1.69, "rev-vdW-DF2": 1.45, "RPBE": 1.64, "ωB97M-V": 2.0}, {"member": "at the two atoms of one dimer (Ge–Ga(CH₃)₂ and Ge–H)", "r²SCAN+rVV10": 1.68, "CCSD(T) on a cluster": 1.98, "HSE06-D3(BJ)": 1.8, "rev-vdW-DF2": 1.61, "RPBE": 1.77, "ωB97M-V": 2.08}], "agreement": {"margin": 0.03, "all methods but RPBE and CCSD(T) on a cluster": {"on_each_member's_sign": {"agree": 2, "disagree": 0}, "on_each_pair's_order": {"agree": 1, "disagree": 0}}, "all methods": {"on_each_member's_sign": {"agree": 2, "disagree": 0}, "on_each_pair's_order": {"agree": 1, "disagree": 0}}, "HSE06-D3(BJ) against r²SCAN+rVV10": {"on_each_member's_sign": {"agree": 2, "disagree": 0}, "on_each_pair's_order": {"agree": 1, "disagree": 0}, "mean_difference": 0.115, "mean_absolute_difference_as_percent_of_the_mean_size": 7.1, "mean_absolute_difference_in_changes_between_members_as_percent_of_their_mean_size": 10.0}, "rev-vdW-DF2 against r²SCAN+rVV10": {"on_each_member's_sign": {"agree": 2, "disagree": 0}, "on_each_pair's_order": {"agree": 1, "disagree": 0}, "mean_difference": -0.1, "mean_absolute_difference_as_percent_of_the_mean_size": 6.1, "mean_absolute_difference_in_changes_between_members_as_percent_of_their_mean_size": 60.0}, "ωB97M-V against r²SCAN+rVV10": {"on_each_member's_sign": {"agree": 2, "disagree": 0}, "on_each_pair's_order": {"agree": 1, "disagree": 0}, "mean_difference": 0.41, "mean_absolute_difference_as_percent_of_the_mean_size": 25.2, "mean_absolute_difference_in_changes_between_members_as_percent_of_their_mean_size": 20.0}, "RPBE against r²SCAN+rVV10": {"on_each_member's_sign": {"agree": 2, "disagree": 0}, "on_each_pair's_order": {"agree": 1, "disagree": 0}, "mean_difference": 0.075, "mean_absolute_difference_as_percent_of_the_mean_size": 4.6, "mean_absolute_difference_in_changes_between_members_as_percent_of_their_mean_size": 30.0}}}, {"quantity": "the reaction energy, in eV", "methods_and_checks": [{"for": ["at neighbouring atoms of two dimers in one row (Ge–Ga(CH₃)₂ and Ge–H)"], "about": "Plane-wave PAW DFT on slabs in the DFT code, with no zero-point terms. A learned potential proposed the structures, r²SCAN+rVV10 converged them, and any other method is a single point on those. This sort of step hasn't been checked against measurements. Where 17 of our saddles' energies from the gas were set against experiments, mostly for small molecules on silicon and metals, r²SCAN+rVV10 was off by 0.38 eV on average (70% of their mean size), and too low in 16. On the same structures the error was 0.30 eV (55%) in rev-vdW-DF2, 0.28 eV (51%) in RPBE. RPBE has no dispersion term, so can put a state that dispersion binds, as it does a large adsorbed molecule, far too high. The methods' agreement is therefore also counted without it."}, {"for": ["at the two atoms of one dimer (Ge–Ga(CH₃)₂ and Ge–H)"], "about": "Plane-wave PAW DFT on slabs in the DFT code, with no zero-point terms. A learned potential proposed the structures, r²SCAN+rVV10 converged them, and any other method is a single point on those. This sort of step hasn't been checked against measurements. Where 17 of our saddles' energies from the gas were set against experiments, mostly for small molecules on silicon and metals, r²SCAN+rVV10 was off by 0.38 eV on average (70% of their mean size), and too low in 16. On the same structures the error was 0.30 eV (55%) in rev-vdW-DF2, 0.28 eV (51%) in RPBE. RPBE has no dispersion term, so can put a state that dispersion binds, as it does a large adsorbed molecule, far too high. The methods' agreement is therefore also counted without it. A value “on a cluster” is a hybrid's on the slab, corrected to the named method on a cluster that is cut from it, and so isn't independent of that hybrid's."}], "members": [{"member": "at neighbouring atoms of two dimers in one row (Ge–Ga(CH₃)₂ and Ge–H)", "r²SCAN+rVV10": 0.14, "HSE06-D3(BJ)": 0.19, "rev-vdW-DF2": -0.05, "RPBE": -0.2, "ωB97M-V": 0.42}, {"member": "at the two atoms of one dimer (Ge–Ga(CH₃)₂ and Ge–H)", "r²SCAN+rVV10": 0.59, "CCSD(T) on a cluster": 0.75, "HSE06-D3(BJ)": 0.69, "rev-vdW-DF2": 0.44, "RPBE": 0.22, "ωB97M-V": 0.88}], "agreement": {"margin": 0.03, "all methods but RPBE and CCSD(T) on a cluster": {"on_each_member's_sign": {"agree": 1, "disagree": 1}, "on_each_pair's_order": {"agree": 1, "disagree": 0}}, "all methods": {"on_each_member's_sign": {"agree": 1, "disagree": 1}, "on_each_pair's_order": {"agree": 1, "disagree": 0}}, "HSE06-D3(BJ) against r²SCAN+rVV10": {"on_each_member's_sign": {"agree": 2, "disagree": 0}, "on_each_pair's_order": {"agree": 1, "disagree": 0}, "mean_difference": 0.075, "mean_absolute_difference_as_percent_of_the_mean_size": 20.5, "mean_absolute_difference_in_changes_between_members_as_percent_of_their_mean_size": 11.1}, "rev-vdW-DF2 against r²SCAN+rVV10": {"on_each_member's_sign": {"agree": 1, "disagree": 1}, "on_each_pair's_order": {"agree": 1, "disagree": 0}, "mean_difference": -0.17, "mean_absolute_difference_as_percent_of_the_mean_size": 46.6, "mean_absolute_difference_in_changes_between_members_as_percent_of_their_mean_size": 8.9}, "ωB97M-V against r²SCAN+rVV10": {"on_each_member's_sign": {"agree": 2, "disagree": 0}, "on_each_pair's_order": {"agree": 1, "disagree": 0}, "mean_difference": 0.285, "mean_absolute_difference_as_percent_of_the_mean_size": 78.1, "mean_absolute_difference_in_changes_between_members_as_percent_of_their_mean_size": 2.2}, "RPBE against r²SCAN+rVV10": {"on_each_member's_sign": {"agree": 1, "disagree": 1}, "on_each_pair's_order": {"agree": 1, "disagree": 0}, "mean_difference": -0.355, "mean_absolute_difference_as_percent_of_the_mean_size": 97.3, "mean_absolute_difference_in_changes_between_members_as_percent_of_their_mean_size": 6.7}}}]}